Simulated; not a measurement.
{"formula": "Ca2Cu3Si", "space_group": "Cm", "property": "electric field gradients and quadrupole couplings", "method": {"name": "r²SCAN", "program": "dft", "known_error": "In our tests on 74 crystals, 83 quadrupole couplings of various elements lay typically 10% from the measured ones, and within 25% four times in five, though small ones can be far off."}, "notes": ["The gradients are for atoms at rest. Vzz is the tensor's principal value of largest size. A coupling is the size of eQVzz/h, for the isotope's tabulated quadrupole moment Q (Stone, IAEA, INDC(NDS)-0833, 2021). A site's number counts its element's sites in the structure's order."], "caution": "Some of these results are doubtful; see the notes after them.", "values": {"sites": {"Ca1": {"Vzz_1e21_V_per_m2": -0.8, "asymmetry": 0.61, "isotope": "43Ca", "quadrupole_coupling_size_MHz": 0.788, "highest_NQR_line_MHz": 0.162}, "Ca2": {"Vzz_1e21_V_per_m2": 1.14, "asymmetry": 0.43, "isotope": "43Ca", "quadrupole_coupling_size_MHz": 1.13, "highest_NQR_line_MHz": 0.237}, "Cu1": {"Vzz_1e21_V_per_m2": -4.87, "asymmetry": 0.62, "Vzz_axis": "along b", "isotope": "63Cu", "quadrupole_coupling_size_MHz": 25.9, "highest_NQR_line_MHz": 13.8}, "Cu2": {"Vzz_1e21_V_per_m2": -3.4, "asymmetry": 0.54, "Vzz_axis": "towards a neighbouring Si", "isotope": "63Cu", "quadrupole_coupling_size_MHz": 18.1, "highest_NQR_line_MHz": 9.47}, "Cu3": {"Vzz_1e21_V_per_m2": 3.08, "asymmetry": 0.87, "Vzz_axis": "at 80° to its shortest bond (to Si)", "isotope": "63Cu", "quadrupole_coupling_size_MHz": 16.4, "highest_NQR_line_MHz": 9.15}, "Si": {"Vzz_1e21_V_per_m2": 1.52, "asymmetry": 0.05}}}, "structure": {"cell": {"a": 10.005, "b": 4.292, "c": 7.105, "beta": 134.02}, "sites": [["Ca", "2a", 0, 0, 0], ["Ca", "2a", 0.1121, 0, 0.6218], ["Cu", "2a", 0.3779, 0, 0.5606], ["Cu", "2a", 0.406, 0, 0.2132], ["Cu", "2a", 0.7227, 0, 0.0617], ["Si", "2a", 0.7252, 0, 0.4127]], "relaxed_in": "r²SCAN", "starting_structure": "a calculated one from the Alexandria database"}, "ground_state": {"method": "r²SCAN", "program": "dft", "energy_above_hull_meV_per_atom": 48, "magnetic_order": "none"}, "notes_on_the_results": {"notes": ["By Löwdin's projections, Cu1's d orbitals hold 9.74 electrons, and dxy + dx²−y² − (dxz + dyz)/2 − dz² is +0.05, with z along the axis of Vzz; Cu2's d orbitals hold 9.77 electrons, and dxy + dx²−y² − (dxz + dyz)/2 − dz² is +0.04, with z along the axis of Vzz; Cu3's d orbitals hold 9.76 electrons, and dxy + dx²−y² − (dxz + dyz)/2 − dz² is −0.02, with z along the axis of Vzz. These counts move charge from anions to cations, so they compare only between sites with like neighbours, and to about 0.03 electron. A positive imbalance makes Vzz more positive, but uneven p orbitals, which aren't counted, often outweigh it.", "At Ca1, Ca2 and Si, a coarser mesh of k-points may change the gradient by up to a quarter, or by 0.04 × 10²¹ V/m² where it is small.", "Where the asymmetry is near 1, Vzz's sign and axis say little.", "The remaining notes are on the crystal's structure and ground state.", "Another structure of this formula, one built by analogy with a form of Mg₂Cu₃Si, in space group P6_3/mmc, lies 7 meV per atom below the crystal."]}, "run_times": {"this_property": ["r²SCAN single point with electric field gradients, 2 runs (6 atoms): 33 s (1,944 k-points) and 61 s (4,000 k-points) on 16 vCPUs (AMD EPYC).", "r²SCAN single point (6 atoms, 864 k-points): 72 s on 4 vCPUs (AMD EPYC).", "Together these used 30 vCPU-minutes."]}}